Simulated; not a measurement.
{"formula": "Mg2AgZn16", "space_group": "R3m", "property": "Bader charges", "method": {"name": "r²SCAN, with Bader's analysis of the density", "program": "our DFT code", "known_error": "In our tests on over 100 crystals, our DFT code's and VASP's mean charges of an element differed by 0.01 e in the median, and by about 0.3 e at most, in perchlorates, where our DFT code's match a calculation with all the electrons."}, "notes": ["Sites are numbered by element in the order of the structure's list, and are given only where an element's atoms differ by 0.05 e or more.", "A Bader charge is not an oxidation state: in a salt it's usually smaller, and in an alloy it also counts how the atoms share the space.", "Our own script averages the atoms' charges, and gives any maximum of the density on a bond between two like atoms of a non-metal or metalloid to those atoms.", "Electrons between the atoms, as in an electride, count as an atom's unless the density has a maximum there."], "values": {"mean_charges_e": {"Mg": 1.6, "Ag": -0.43, "Zn": -0.17}, "charges_of_unlike_sites_e": {"Zn1": -0.06, "Zn2": -0.22, "Zn3": -0.11, "Zn4": -0.25, "Zn5": -0.16}, "mean_basin_volumes_Å3": {"Mg": 7.2, "Ag": 20.0, "Zn": 16.1}}, "structure": {"cell": {"a": 8.891, "c": 12.784}, "sites": [["Mg", "3a", 0, 0, 0], ["Mg", "3a", 0, 0, 0.3031], ["Ag", "3a", 0, 0, 0.5458], ["Zn", "3a", 0, 0, 0.7631], ["Zn", "9b", 0.1619, 0.8381, 0.1355], ["Zn", "9b", 0.1688, 0.8312, 0.4826], ["Zn", "9b", 0.1713, 0.8287, 0.8285], ["Zn", "18c", 0.0294, 0.362, 0.3154]], "relaxed_in": "r²SCAN", "starting_structure": "a calculated one from the Alexandria database"}, "ground_state": {"method": "r²SCAN", "program": "our DFT code", "energy_above_hull_meV_per_atom": 40, "magnetic_order": "none"}, "run_times": {"this_property": ["Our DFT code, r²SCAN single point with Bader charges (19 atoms, 400 k-points): 30 s on 16 vCPUs (AMD EPYC)."]}}